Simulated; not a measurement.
{"formula": "RbMoBr6", "space_group": "C2/c", "property": "lattice thermal conductivity", "of": {"temperature_K": 300}, "method": {"name": "the phonons' Boltzmann equation with three-phonon, four-phonon and isotope scattering but none by spins, and wave-like tunnelling between branches, on forces from r²SCAN+U+rVV10", "program": "The DFT code, phono3py 4.13 and FourPhonon 1.3, with our own scripts for the force constants", "known_error": "In our tests near 300 K, some in PBEsol, crystals that were too anharmonic for this method or had imaginary modes came out at 0.3 to 4 times the measured value."}, "notes": ["The crystal is taken as perfectly ordered, and any mixing of its elements on one kind of site, as in a solid solution, would usually lower the conductivity, and greatly if their masses differ widely.", "The forces are those of the ferromagnetic state that was calculated, at 0 K. Heat that the spins carry is left out, and so is their scattering of phonons. That scattering would lower the lattice's part, above all where the spins are disordered. In our test at 300 K, MnF₂, MnO and MnTe, and NiO and Fe₂O₃ with a U, came out at 0.7 to 1.4 times their measured conductivities, but Cr₂O₃ at 3.4 times.", "An element's sites are numbered in the order in which the structure lists them.", "Wavevectors q are in the reciprocal axes of the conventional cell.", "The remaining notes are on the crystal's structure and ground state.", "r²SCAN+U+rVV10 can choose the wrong magnetic order, or give one to a crystal that really has none."], "caution": "Some of these results are doubtful; see the notes after them.", "structure": {"cell": {"a": 10.276, "b": 8.555, "c": 11.997, "beta": 98.05}, "sites": [["Rb", "4e", 0, 0.0083, 0.25], ["Mo", "4c", 0.25, 0.25, 0], ["Br", "8f", 0.0273, 0.332, 0.9134], ["Br", "8f", 0.1752, 0.0297, 0.5166], ["Br", "8f", 0.1919, 0.3171, 0.1933]], "relaxed_in": "r²SCAN+U+rVV10 (U = 2.7 eV on Mo)", "starting_structure": "a calculated one from the Alexandria database"}, "values": {"conductivity_W_per_m_K": null}, "ground_state": {"method": "r²SCAN+U+rVV10", "program": "dft", "energy_above_hull_meV_per_atom": 112, "magnetic_order": "ferromagnetic", "kind_of_order_is_decided_in_this_method": false}, "notes_on_the_results": {"notes": ["The conductivity isn't settled, since at 300 K the calculated widths of its phonons are on average 8.3% of their frequencies, and we trust this perturbation theory only up to 8%. The fitted force constants give no imaginary phonon.", "The solution itself came to 0.31 W/(m K), as a mean over directions. That and the figures below may be far off, and count as no values. In our tests, crystals that were too anharmonic mostly came out at 0.4 to 0.9 times their measured conductivities, but CuI at 4 times. The force constants were fitted to the forces in 78 randomly displaced supercells, without the long-range forces of Born charges, for which the crystal's gap in r²SCAN+U+rVV10 is too narrow.", "By direction, the solution came to 0.37 W/(m K) along a, 0.28 along b and 0.27 along c.", "The heat capacity is 1.23 MJ/(m³ K). In displacements as large as classical thermal motion's, the cubic forces are 26% of the harmonic ones. The strongest bonds set that figure, which says little of a loosely held atom. Over all the modes, most of which carry little heat, the phonons' widths are on average 8.3% of their frequencies. Four-phonon collisions make 16% of the scattering of those that carry the heat.", "Half of the heat is carried by phonons below 19 cm⁻¹, and nine tenths below 157, in a spectrum that reaches 258 and whose widest gap runs from 131 to 155. Half is carried by free paths of over 3.5 nm, in modes that hold 2.0% of the heat capacity. Half is carried by phonons that are faster than 1.1 km/s, and half by those that live longer than 2.9 ps. These medians follow whichever modes still carry the heat, so more scattering can raise them.", "By frequency, in steps of 25 cm⁻¹ from zero, the shares of the heat are 63, 15, 6, 4, 1, 0, 1, 1 and 3%, with 5% above 225. By branch, counted from the lowest at each wavevector, the first 6 carry 23, 21, 16, 6, 5 and 1%, and the other 42 together 28%.", "These are the 8 modes with the largest shares of the heat on this mesh of 490 wavevectors, each with its number of equivalent wavevectors, its frequency, speed and lifetime, and their joint share: branch 3 at q = (0, 0, 1/5), ×2, 13 cm⁻¹, 2.2 km/s, 18 ps, 3.1%; branch 3 at q = (1/7, 0, 0), ×2, 9 cm⁻¹, 1.8 km/s, 19 ps, 1.9%; branch 2 at q = (1/7, 1/7, 0), ×4, 7 cm⁻¹, 1.3 km/s, 17 ps, 1.7%; branch 1 at q = (0, 0, 1/5), ×2, 3 cm⁻¹, 1.5 km/s, 19 ps, 1.6%; branch 3 at q = (0, 1/7, 0), ×2, 11 cm⁻¹, 1.8 km/s, 13 ps, 1.6%; branch 3 at q = (0, 1/7, 1/5), ×4, 15 cm⁻¹, 1.7 km/s, 7.9 ps, 1.4%; branch 2 at q = (1/7, 1/7, −1/5), ×4, 10 cm⁻¹, 1.4 km/s, 11 ps, 1.3%; branch 3 at q = (1/7, 0, −1/5), ×2, 13 cm⁻¹, 1.8 km/s, 11 ps, 1.2%. The modes nearest Γ also stand for the longer waves that the mesh misses, so their shares, and those of the lowest frequencies, depend on the mesh. The four-phonon rates are sampled at random, so the lifetime and share of a mode that is scattered mostly that way can be far off.", "It would be 13% higher without four-phonon scattering, the same with one isotope of each element, and 1% lower by relaxation times, which treat every collision as resisting the flow. Tunnelling between modes gives 43% of it, or 0.13 W/(m K), which is left out of the shares of the heat above. Our own correction for the longest sound waves, which phono3py's mesh samples poorly, gives 5% of the conductivity. In grains of 100 nm, whose walls scatter every phonon, it is 0.30 W/(m K), or 97% as much. That includes 0.13 W/(m K) of tunnelling, which was calculated again with the walls' scattering added to the modes' widths. Of the heat in those grains, tunnelling aside, half is carried below 20 cm⁻¹ and nine tenths below 164, and the lowest three branches carry 58%. With tunnelling, the conductivity within such a grain is 0.36 W/(m K) along a, 0.27 along b and 0.26 along c. Tunnelling isn't calculated again for the mean values without four-phonon scattering and with one isotope of each element, but is held at 0.13 W/(m K).", "By the fitted force constants, the lowest optical mode at Γ is 18 cm⁻¹, moving the atoms mostly along b, with 77% of its kinetic energy on Br (28% on Br2 and 25% on Br1) and 18% on Mo; and the lowest mode of the waves that double the cell, at q = (1/2, 1/2, 1/2), is 6 cm⁻¹, with 74% of its kinetic energy on Br (32% on Br1 and 23% on Br2), 13% on Mo and 13% on Rb. Under 40 cm⁻¹ the fit can be off by tens of cm⁻¹, and can hide a weak instability. A mode can be low because its atoms are heavy, so these shares needn't show which atom is held most loosely.", "At 300 K its phonons are strongly damped. Heat then also shifts their frequencies, which is left out, and can change the value by a third or more.", "In its harmonic spectrum, by frozen waves, a mode at Γ or on the zone's boundary is too soft, beside the calculation's noise, to be sure of its frequency or that it's real.", "The remaining notes are on the crystal's structure and ground state.", "The magnetic order is undecided, since the lowest states are too close to rank with confidence.", "The gap in r²SCAN+U+rVV10 may be too narrow, but a U on Mo or W can also open a gap in a crystal that is really a metal."]}, "run_times": {"this_property": ["Drawing of randomly displaced supercells: 1 s on 4 vCPUs (AMD EPYC).", "r²SCAN+U+rVV10 single point, 90 runs (spin-polarised): from 43 s (48 atoms, 12 k-points) to 9.9 min (80 atoms, 16 k-points) on 16 vCPUs, summing to 5.2 h.", "phono3py and FourPhonon, phonon Boltzmann transport with three-phonon scattering and randomly sampled four-phonon processes, after a fit of force constants to given forces (16 atoms, 490 three-phonon q-points): 9.5 min on 16 vCPUs (AMD EPYC).", "Together these used 86 vCPU-hours."]}}